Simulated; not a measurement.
{"formula": "Ag2HgSiTeSe3", "space_group": "Cm", "property": "lattice thermal conductivity", "of": {"temperature_K": 300}, "method": {"name": "the phonons' Boltzmann equation by relaxation times, with three-phonon and isotope scattering, and wave-like tunnelling between branches, on forces from r²SCAN+rVV10", "program": "The DFT code and phono3py 4.13, with our own scripts for the force constants", "known_error": "In our tests near 300 K, some in PBEsol, crystals that were too anharmonic for this method or had imaginary modes came out at 0.3 to 4 times the measured value."}, "notes": ["Te and Se are ordered here on sites with like surroundings, over which a real sample may mix them at random. The conductivity is the ordered model's. Scattering by disorder is left out, so the disordered alloy's may be several times lower, above all where it mixes unlike masses.", "Wavevectors q are in the reciprocal axes of the conventional cell.", "The values leave out spin–orbit coupling.", "The remaining notes are on the crystal's structure and ground state.", "r²SCAN+rVV10 puts Cu's and Ag's filled d levels too high, so such a compound's gap is typically 0.6 to 1.1 eV too narrow, and can close."], "caution": "Some of these results are doubtful; see the notes after them.", "structure": {"cell": {"a": 8.509, "b": 8.251, "c": 7.282, "beta": 124.3}, "sites": [["Ag", "4b", 0, 0.2202, 0], ["Hg", "2a", 0.4348, 0, 0.4897], ["Si", "2a", 0.9454, 0, 0.4789], ["Te", "2a", 0.3035, 0, 0.7594], ["Se", "2a", 0.828, 0, 0.6915], ["Se", "4b", 0.3619, 0.2784, 0.2511]], "relaxed_in": "r²SCAN+rVV10", "starting_structure": "a calculated one from the Open Quantum Materials Database"}, "values": {"conductivity_W_per_m_K": null}, "ground_state": {"method": "r²SCAN+rVV10", "program": "dft", "energy_above_hull_meV_per_atom": 51, "magnetic_order": "none"}, "notes_on_the_results": {"notes": ["The conductivity isn't settled, since the fitted force constants give imaginary phonons, among them one of 6i cm⁻¹ at q = (1/2, 1/2, 1/2) (in the Brillouin zone of Cm), with 49% of its kinetic energy on Ag, 26% on Hg, 13% on Se and 12% on Te, which may be the fit's error or a real instability.", "With the imaginary modes simply left out, phono3py gives 0.30 W/(m K) at 300 K, as a mean over directions, with principal values from 0.25 to 0.33. That is by relaxation times and tunnelling, and without four-phonon scattering. It may be far off, and counts as no value. In our test in DFT, five real crystals with modes of up to 110i cm⁻¹ came out at 0.3 to 1.9 times their measured conductivities.", "Its harmonic spectrum, by frozen waves, leaves it unsettled whether any mode is imaginary. The lowest came out at 3i cm⁻¹ at q = (1/2, 1/2, 1/2).", "The remaining notes are on the crystal's structure and ground state.", "The crystal's relaxation moved far from the starting structure."]}, "run_times": {"this_property": ["Drawing of randomly displaced supercells: 1 s on 4 vCPUs (AMD EPYC).", "r²SCAN+rVV10 single point, 182 runs: from 19 s (32 atoms, 18 k-points) to 98 s (40 atoms, 60 k-points) on 16 vCPUs (AMD EPYC), summing to 1.8 h.", "phono3py, harmonic phonons, after a fit of force constants to given forces (8 atoms, 1,458 q-points): 72 s on 16 vCPUs (AMD EPYC).", "phono3py, phonon Boltzmann transport by relaxation times with three-phonon scattering, after a fit of force constants to given forces (8 atoms, 1,458 q-points): 3.5 min on 16 vCPUs (AMD EPYC).", "Together these used 31 vCPU-hours."]}}